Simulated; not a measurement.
{"material": "amorphous Ta₅₉Al₁₈Zr₁₈Ba₅ oxide", "nominal_atomic_percent": {"Al": 5.71, "Ba": 1.58, "O": 68.3, "Ta": 18.7, "Zr": 5.71}, "how_its_cells_were_made": "The learned potential PET-MAD-S 1.6 cooled 6 melts of about 98 atoms (starting temperature 4200 to 4400 K) at 92 to 97 K/ps, with its pressure corrected to DFT's, to 45% of their starting temperature, and then to 300 K in a few ps. VASP, in r²SCAN+rVV10 without spin, then relaxed each glass's atoms and volume at 0 K. Springs kept the hot anions from pairing. So fast a quench leaves more disorder than a real glass has, and the composition may really crystallise or unmix.", "cells": 6, "density": {"method": "The volume that VASP's r²SCAN+rVV10 gave after the learned potential's quench.", "known_error": "It was 4% from the measured density (root mean square) in 45 oxide glasses and dense films.", "g_per_cm3": 6.6}, "thermal_conductivity": {"method": "Calculated by the harmonic theory of Allen and Feldman, in r²SCAN+rVV10 without spin, by our plane-wave PAW DFT code. That relaxed each cell's atoms again at its volume, to 0.003 eV/Å, and found its force constants by perturbation theory, at 500 eV and Γ. They were interpolated to 4×4×4 wavevectors, with the long-ranged forces of the Born charges. A mode's diffusivity sums its couplings to the others by the heat flux, and we gave that sum's delta function a Gaussian's standard deviation of 1.1 to 1.2 meV, which is four spacings of the lower half of the modes. The modes have Bose–Einstein statistics, and the structure is frozen at every temperature. Anharmonicity, the long free paths of sound waves, any electrons' heat and a film's interfaces are left out.", "known_error": "It usually reads low, and it failed its check on films. For about 55 bulk oxide glasses at room temperature, it gave a median 0.8 of the measured value, and 0.65 to 1.1 for eight in ten. About a quarter of those were measured as diffusivities, which we multiplied by our own heat capacities. For 19 oxide and nitride films the median was 0.8 too, but that range was 0.5 to 1.6, and it predicted the changes between one laboratory's films no better than assuming none. In–Zn and In–Ga–Zn oxides read 0.45 to 0.75, and no oxide of Hf or Zr could be checked. Other temperatures are nearly unchecked, and the cold values can be much lower still, as Si₃N₄'s was at 100 K.", "numerical_tests": "In tests on three to fourteen oxide cells each, other k-points, a higher cutoff or HSE06 moved the value at 300 K by under 2%. Twice the atoms moved Al₂O₃'s by 2%, and SiO₂'s by −1 ± 8%. VASP's force constants, with our own sum, agreed within 3% in two cells.", "cautions": ["Some of these results are doubtful; see the notes after them."], "at_300_k_w_per_m_k": 0.728, "its_standard_error_over_the_cells": 0.02, "by_cell_at_300_k_w_per_m_k": {"1": 0.776, "2": 0.776, "3": 0.709, "4": 0.709, "5": 0.712, "6": 0.688}, "thermal_diffusivity_at_300_k_mm2_per_s": 0.324, "by_temperature_w_per_m_k": {"100 K": 0.366, "150 K": 0.501, "200 K": 0.6, "250 K": 0.673, "300 K": 0.728, "400 K": 0.8, "500 K": 0.843, "600 K": 0.869}, "notes_on_the_results": {"cautions": ["In cell 3, some interpolated modes away from Γ are imaginary, and are left out."]}}, "minimum_thermal_conductivity": {"method": "Cahill and Pohl's formula, for comparison, with the speeds of sound from Voigt's averages of VASP's r²SCAN+rVV10 elastic constants. For those a learned potential proposed how the ions follow a strain.", "known_error": "For about 75 oxides and nitrides, the value at 300 K was a median 1.0 times the measured one, and 0.7 to 1.6 for eight in ten. Such cells' Young's moduli average about a fifth under the measured ones, so the speeds are probably a tenth low.", "longitudinal_and_transverse_speeds_km_per_s": [4.44, 2.41], "at_300_k_w_per_m_k": 0.84, "at_high_temperature_w_per_m_k": 0.91}, "thermodynamics": {"method": "Our harmonic sums over the same r²SCAN+rVV10 modes of our DFT code, at constant volume.", "known_error": "They weren't checked against measurements. They leave out anharmonicity, expansion, the glass transition and the configurational entropy.", "heat_capacity_j_per_g_k": {"100 K": 0.143, "150 K": 0.212, "200 K": 0.267, "250 K": 0.309, "300 K": 0.34, "400 K": 0.383, "500 K": 0.408, "600 K": 0.423}, "vibrational_entropy_at_300_k_j_per_k_and_mole_of_atoms": 19.6, "zero_point_energy_mev_per_atom": 73.1}, "vibrations": {"method": "Our sums over the same harmonic r²SCAN+rVV10 modes and Allen–Feldman diffusivities of our DFT code, with the cells pooled. A participation ratio is 1 where all atoms share a mode's energy equally.", "known_error": "They weren't checked against measurements. In four cells of various glasses, VASP's wavenumbers agreed within about 5 cm⁻¹ (root mean square). So small a cell describes the lowest band poorly, and overstates a localised mode's participation ratio.", "columns": ["per cent of the modes", "their mean diffusivity in mm²/s", "per cent of the conductivity at 300 K", "their mean participation ratio at Γ", "per cent of the infrared intensity at Γ, by the Born charges of every cell"], "by_wavenumber_per_cm": {"0 to 100": [10.3, 0.521, 22.4, 0.21, 0.9], "100 to 200": [16.6, 0.346, 23.2, 0.34, 4.1], "200 to 300": [16.6, 0.313, 19.5, 0.4, 12.7], "300 to 400": [13.8, 0.299, 13.9, 0.38, 13.3], "400 to 500": [11.4, 0.21, 7.0, 0.27, 13.9], "500 to 600": [9.3, 0.216, 4.9, 0.21, 17.6], "600 to 700": [7.8, 0.257, 4.0, 0.21, 17.8], "700 to 800": [5.5, 0.309, 2.7, 0.21, 10.3], "800 to 900": [4.7, 0.3, 1.8, 0.19, 5.6], "900 to 1000": [3.5, 0.17, 0.6, 0.12, 3.5], "1000 to 1100": [0.5, 0.069, 0.0, 0.05, 0.4]}}, "dielectric_response": {"method": "Perturbation theory in r²SCAN+rVV10 by our DFT code, on a shifted 2×2×2 mesh, with the ions' part from the harmonic modes at Γ. One soft mode can dominate that part in a cell, so these are medians over every cell.", "known_error": "These weren't themselves checked against measurements. In 356 oxide cells both constants were a median 2% above those of a method in VASP, whose static constant erred by about 25% against measured oxides. That one was 1.6 to 1.8 times too high for five of nine films with much La or Zr, and only 0.4 to 0.6 of the four highest measured constants, those of Nb₂O₅, SrTa₂O₆, LaLuO₃ and a bismuth borate.", "electronic_dielectric_constant": 4.01, "static_dielectric_constant": 17.8, "mean_born_charges_e": {"Al": 3.2, "Ba": 2.91, "O": -2.37, "Ta": 5.75, "Zr": 5.39}}, "run_times": ["r²SCAN+rVV10 relaxation, perturbation theory with a field and Allen–Feldman sums in our DFT code, 6 runs (97 to 101 atoms): 477 to 642 s each on 16 vCPUs (AMD EPYC, Intel Xeon)."]}